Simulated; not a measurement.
{"formula": "Ta3B2", "space_group": "P4/mbm", "property": "lattice thermal conductivity", "of": {"temperature_K": 600}, "method": {"name": "the phonons' Boltzmann equation with three-phonon, four-phonon and isotope scattering but none by electrons, and wave-like tunnelling between branches, on forces from r²SCAN", "program": "The DFT code, phono3py 4.13 and FourPhonon 1.3, with our own scripts for the force constants", "known_error": "In our test on six metals, against the lattice's part in published calculations that have the electrons' scattering, three came within 15% and three were about 2 to 4 times too high, and four carbides and nitrides that we checked for their high values were 4 to 9 times too high."}, "notes": ["The conductivity is a mean over directions, for the perfect lattice as it is at 0 K, whether or not that survives to this temperature.", "The force constants were fitted to the forces in 82 randomly displaced supercells, without the long-range forces of Born charges, which need a gap.", "In r²SCAN the crystal has no gap, or one of under 0.1 eV. Heat that electrons carry, which is most of a good metal's, is left out, and so is their scattering of phonons. In our test, InAs, InSb and black phosphorus, whose calculated gaps are under 0.1 eV, came within 13% of their measured conductivities. Cu, TiC and θ-TaN came within 15% of the lattice's part in published calculations that have that scattering, but W was 4 times as high. Al was about 2 to 3.5 times as high as published even without it.", "The strongest bonds set the cubic forces' share, which says little of a loosely held atom.", "The carriers' medians are weighted by the heat that each mode carries, and that of the free path needn't be the product of the other two. These medians follow whichever modes still carry the heat, so more scattering can raise them.", "Branches are counted from the lowest at each wavevector.", "The phonons' mesh has 1,215 wavevectors, and a listed mode's share of the heat is that of all its equivalent wavevectors together. The modes nearest Γ also stand for the longer waves that the mesh misses, so their shares, and those of the lowest frequencies, depend on the mesh. The four-phonon rates are sampled at random, so the lifetime and share of a mode that is scattered mostly that way can be far off.", "The grains' walls are taken to scatter every phonon.", "The heat capacity and the diffusivity too are the vibrations' alone.", "The supercells' electrons are smeared by 0.2 eV, which weakens any anomaly that comes from the Fermi surface.", "Wavevectors q are in the reciprocal axes of the conventional cell.", "The values leave out spin–orbit coupling."], "caution": "Some of these results are doubtful; see the notes after them.", "structure": {"cell": {"a": 6.183, "c": 3.289}, "sites": [["Ta", "2a", 0, 0, 0], ["Ta", "4h", 0.177, 0.677, 0.5], ["B", "4g", 0.3915, 0.8915, 0]], "relaxed_in": "r²SCAN", "starting_structure": "a calculated one from the Materials Project"}, "values": {"conductivity_W_per_m_K": 66, "conductivity_by_axis_W_per_m_K": {"a": 58, "b": 58, "c": 81}, "isotopically_pure_conductivity_W_per_m_K": 66, "conductivity_in_100_nm_grains_W_per_m_K": 29, "lattice_thermal_diffusivity_mm2_per_s": 21, "isochoric_heat_capacity_MJ_per_m3_K": 3.1, "heat_carriers": {"median_free_path_nm": 130, "median_speed_km_per_s": 2.3, "median_lifetime_ps": 56, "percent_of_heat_capacity_that_carries_half_the_heat": 6.6}, "frequency_below_which_heat_is_carried_cm-1": {"50%": 130, "90%": 181}, "percent_of_heat_by_frequency_cm-1": {"0 to 100": 17, "100 to 120": 20, "120 to 140": 24, "140 to 160": 19, "160 to 180": 9, "180 to 200": 7, "over 200": 4}, "percent_of_heat_by_branch": {"1": 14, "2": 13, "3": 22, "4": 9, "5": 10, "6": 4, "7 to 30": 28}, "modes_that_carry_the_most_heat": [{"branch": 3, "at": "q = (1/3, 1/9, 1/15)", "equivalent_wavevectors": 16, "frequency_cm-1": 112, "speed_km_per_s": 4.6, "lifetime_ps": 66, "percent_of_heat": 1.2}, {"branch": 3, "at": "q = (2/9, 1/9, 1/5)", "equivalent_wavevectors": 16, "frequency_cm-1": 130, "speed_km_per_s": 4.2, "lifetime_ps": 74, "percent_of_heat": 1.1}, {"branch": 3, "at": "q = (2/9, 1/9, 2/15)", "equivalent_wavevectors": 16, "frequency_cm-1": 107, "speed_km_per_s": 4.8, "lifetime_ps": 47, "percent_of_heat": 1.0}, {"branch": 5, "at": "q = (1/3, 1/9, 2/15)", "equivalent_wavevectors": 16, "frequency_cm-1": 126, "speed_km_per_s": 4.0, "lifetime_ps": 68, "percent_of_heat": 0.9}, {"branch": 3, "at": "q = (2/9, 1/9, 1/15)", "equivalent_wavevectors": 16, "frequency_cm-1": 86, "speed_km_per_s": 5.2, "lifetime_ps": 28, "percent_of_heat": 0.8}, {"branch": 3, "at": "q = (1/9, 0, 1/5)", "equivalent_wavevectors": 8, "frequency_cm-1": 114, "speed_km_per_s": 4.6, "lifetime_ps": 74, "percent_of_heat": 0.7}, {"branch": 3, "at": "q = (1/9, 1/9, 1/5)", "equivalent_wavevectors": 8, "frequency_cm-1": 118, "speed_km_per_s": 4.5, "lifetime_ps": 78, "percent_of_heat": 0.7}, {"branch": 5, "at": "q = (1/3, 2/9, 2/15)", "equivalent_wavevectors": 16, "frequency_cm-1": 134, "speed_km_per_s": 3.7, "lifetime_ps": 57, "percent_of_heat": 0.7}], "heat_capacity_weighted_anharmonic_linewidth_percent_of_frequency": 0.43, "cubic_forces_at_classical_thermal_displacements_percent_of_harmonic": 12, "four_phonon_percent_of_heat_carrying_phonons_scattering": 24, "tunnelling_percent_of_conductivity": 0}, "ground_state": {"method": "r²SCAN", "program": "dft", "energy_above_hull_meV_per_atom": 0, "magnetic_order": "none"}, "notes_on_the_results": {"notes": ["Its phonons live so long that scattering by electrons, which is left out, may well dominate. So the conductivity may be several times too high, and fall too fast with temperature.", "The conductivity would be 81% higher without four-phonon scattering, and 16% lower in the relaxation-time approximation. The rise without four-phonon scattering is more than those collisions' share suggests, partly since it rests on modes with little other scattering, which are sampled coarsely.", "A separate calculation of its harmonic spectrum, by frozen waves, found no imaginary mode at its own wavevectors."]}, "run_times": {"this_property": ["Drawing of randomly displaced supercells: 1 s on 4 vCPUs (AMD EPYC).", "r²SCAN single point, 86 runs: from 7 s (30 atoms, 48 k-points) to 68 s (50 atoms, 36 k-points) on 16 vCPUs, summing to 34 min.", "phono3py and FourPhonon, phonon Boltzmann transport with three-phonon scattering and randomly sampled four-phonon processes, after a fit of force constants to given forces (10 atoms, 1,215 three-phonon q-points): 4.0 min on 16 vCPUs (AMD EPYC).", "Together these used 10 vCPU-hours."]}}